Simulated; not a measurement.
{"formula": "TiAg", "space_group": "P4/nmm", "property": "relaxed structure and ground state", "method": {"name": "BEEF-vdW", "program": "VASP 6.6.1", "in_general": "The crystal is relaxed with density functional theory in VASP, a plane-wave PAW code, using BEEF-vdW, a nonlocal van der Waals functional that was trained on molecules, solids and surfaces, with spin. DFT starts from a learned potential's guess (PET-MAD or PET-OMat) where that lies near the starting structure, and from the starting structure too where the guess goes far. A few collinear magnetic orders are tried wherever a moment survives, and the relaxation keeps the starting symmetry unless such an order lowers it. All this is at 0 K, for perfectly ordered crystals, without zero-point energy, spin–orbit coupling or a Hubbard U. VASP gives the energies, forces and stresses, and our own optimiser moves the atoms and the cell, with the stress corrected for the finite cutoff."}, "values": {"volume_Å3_per_atom": 17.85, "density_g_per_cm3": 7.24, "formation_energy_eV_per_atom": -0.044, "band_gap_eV": 0.0, "magnetic_order": "none"}, "structure": {"origin_choice": 2, "cell": {"a": 2.929, "c": 8.319}, "sites": [["Ti", "2c", 0.25, 0.25, 0.1128], ["Ag", "2c", 0.25, 0.25, 0.631]], "relaxed_in": "BEEF-vdW", "starting_structure": "a calculated one from the Materials Project", "before_relaxation": {"space_group": "P4/nmm", "origin_choice": 2, "cell": {"a": 2.904, "c": 8.133}, "sites": [["Ti", "2c", 0.25, 0.25, 0.1165], ["Ag", "2c", 0.25, 0.25, 0.6267]]}}, "notes_on_the_results": {"notes": ["Relaxed TiAg: space group P4/nmm, 4 atoms in the primitive cell, 17.85 Å³ per atom, 7.24 g/cm³", "Neighbours: Ti has 8 Ti (4 at 2.79 and 4 at 2.93 Å) and 4 Ag at 2.97 Å [cuboctahedron]. Ag has 8 Ag (4 at 2.93 and 4 at 3.01 Å) and 4 Ti at 2.97 Å [cuboctahedron].", "Formation energy: −0.044 eV per atom, from hcp Ti (space group P6_3/mmc) and fcc Ag (space group Fm-3m).", "Magnetism: no moments. No lower state came from starting with parallel spins.", "Band gap (BEEF-vdW): none, so it is a metal. The density of states at the Fermi level, averaged over about 0.1 eV, is 0.49 per eV per atom."]}, "run_times": {"this_calculation": ["VASP, BEEF-vdW single point, 3 runs (4 atoms, light settings): from 30 s (72 k-points, spin-polarised) to 57 s (324 k-points, spin-polarised) on 16 vCPUs (AMD EPYC), summing to 2.0 min.", "The learned potential PET-OMat, finite-difference Hessian to precondition DFT's relaxation, 2 runs (4 atoms): 6 to 9 s each on 4 vCPUs (AMD EPYC).", "VASP, BEEF-vdW relaxation, 2 runs (4 atoms, 5 steps): 3.0 min (256 k-points) and 6.4 min (1,568 k-points) on 16 vCPUs (AMD EPYC).", "VASP, BEEF-vdW single point with band energies (4 atoms, 588 k-points, bands at 164 k-points): 1.8 min on 16 vCPUs (AMD EPYC).", "Together these used 3.5 vCPU-hours."]}}